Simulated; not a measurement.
{"formula": "BeGeAs2", "space_group": "I-42d", "property": "orbital make-up of the electronic states", "method": {"name": "r²SCAN, with Löwdin's projections of the states", "program": "our DFT code", "known_error": "In our tests on 61 crystals, our DFT code and VASP agreed within 0.05 eV on a centre and 1 point on a share nine times in ten, but another choice of orbitals often changes a share by 10 to 60% of itself, and typically moves a centre by 0.1 eV, or by 0.3 for an early metal's d and 0.7 for a metal's p."}, "notes": ["Our DFT code projects the states on free atoms' orbitals, made orthogonal by Löwdin's method, and our own script averages over energy, so counts and shares are approximate.", "A shell's centre is the mean energy of the middle 80% of its filled states, over all its element's atoms, and its marks are the means around their 10% and 90% points. Its count includes its share of the bonds, so a formally empty shell has one too.", "Energies are from the valence-band top, and states are counted down to −17 eV. A shell may have gaps between its marks, so its centre is a mean and needn't be a level. Weight in a distant band can pull a mark far out, and the centre too.", "The shares of the highest filled and the lowest empty state are means over any states that are degenerate with them. Those within 0.3 eV can differ, since a flatter band nearby can outweigh that state.", "The rest of the states lies in shells that aren't named, such as most elements' outer s, or in no orbital, as between the atoms."], "values": {"filled_shells": {"Ge 4s": {"electrons_per_atom": 1.3, "centre_eV": -9.33, "lower_mark_eV": -13.1, "upper_mark_eV": -5.7}, "Ge 4p": {"electrons_per_atom": 2.4, "centre_eV": null, "lower_mark_eV": null, "upper_mark_eV": -1.7}, "As 4s": {"electrons_per_atom": 1.4, "centre_eV": -11.22, "lower_mark_eV": -13.0, "upper_mark_eV": -6.5}, "As 4p": {"electrons_per_atom": 3.5, "centre_eV": -3.28, "lower_mark_eV": -6.8, "upper_mark_eV": -1.2}}, "shares_within_0.3_eV_of_the_valence_band_top_percent": {"As 4p": 76, "Ge 4p": 10, "As 4s": 1, "the rest": 13}, "shares_within_0.3_eV_of_the_conduction_band_bottom_percent": {"As 4p": 49, "Ge 4s": 26, "Ge 4p": 8, "As 4s": 3, "the rest": 14}, "shares_of_the_highest_filled_state_percent": {"As 4p": 79, "Ge 4p": 9, "As 4s": 1, "the rest": 11}, "shares_of_the_lowest_empty_state_percent": {"As 4p": 53, "Ge 4s": 30, "Ge 4p": 5, "As 4s": 1, "the rest": 12}}, "structure": {"cell": {"a": 5.399, "c": 10.85}, "sites": [["Be", "4a", 0, 0, 0], ["Ge", "4b", 0, 0, 0.5], ["As", "8d", 0.2217, 0.25, 0.125]], "relaxed_in": "r²SCAN", "starting_structure": "a calculated one from the Materials Project"}, "ground_state": {"method": "r²SCAN", "program": "our DFT code", "energy_above_hull_meV_per_atom": 0, "magnetic_order": "none"}, "notes_on_the_results": {"notes": ["Part of Ge 4p lies far down, among the s bands, which pull its lower mark down to −11.5 eV, and can pull its centre too, which comes out at −4.47 eV, so neither is given as a value.", "The remaining notes are on the crystal's structure and ground state.", "At its size, the gap in r²SCAN is typically 20 to 40% too narrow, by our tests, and can be under half the real one."]}, "run_times": {"this_property": ["Our DFT code, r²SCAN single point with density of states (8 atoms, 6×6×6 k-mesh, 12×12×12 k-mesh for the density of states): 13 s on 16 vCPUs (AMD EPYC)."]}}